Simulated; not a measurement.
{"formula": "LaCu6Ge2", "space_group": "P4/mmm", "property": "Bader charges", "method": {"name": "r²SCAN, with Bader's analysis of the density", "program": "our DFT code", "known_error": "In our tests on over 100 crystals, our DFT code's and VASP's mean charges of an element differed by 0.01 e in the median, and by about 0.3 e at most, in perchlorates, where our DFT code's match a calculation with all the electrons."}, "notes": ["Sites are numbered by element in the order of the structure's list, and are given only where an element's atoms differ by 0.05 e or more.", "A Bader charge is not an oxidation state: in a salt it's usually smaller, and in an alloy it also counts how the atoms share the space.", "Our own script averages the atoms' charges, and gives any maximum of the density on a bond between two like atoms of a non-metal or metalloid to those atoms.", "Electrons between the atoms, as in an electride, count as an atom's unless the density has a maximum there."], "structure": {"cell": {"a": 4.175, "c": 7.874}, "sites": [["La", "1a", 0, 0, 0], ["Cu", "1b", 0, 0, 0.5], ["Cu", "1d", 0.5, 0.5, 0.5], ["Cu", "4i", 0, 0.5, 0.3265], ["Ge", "2h", 0.5, 0.5, 0.1651]], "relaxed_in": "r²SCAN", "starting_structure": "a calculated one from the Alexandria database"}, "values": {"mean_charges_e": {"La": 1.52, "Cu": -0.06, "Ge": -0.57}, "charges_of_unlike_sites_e": {"Cu1": -0.06, "Cu2": 0.01, "Cu3": -0.08}, "mean_basin_volumes_Å3": {"La": 21.5, "Cu": 12.9, "Ge": 19.1}}, "ground_state": {"method": "r²SCAN", "program": "our DFT code", "energy_above_hull_meV_per_atom": 69, "magnetic_order": "none"}, "run_times": {"this_property": ["Our DFT code, r²SCAN single point with Bader charges (9 atoms, 648 k-points): 39 s on 4 vCPUs (AMD EPYC)."]}}